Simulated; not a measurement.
{"material": "amorphous ZrO₂", "defect": "interstitial N", "method": "These results are calculated by density functional theory, in the hybrid HSE06 unless a key names another functional. The film is modelled by 6 periodic cells, with no surface, which were chosen from 12 for a low energy and a wide gap. First the learned potential PET-MAD-S 1.6 quenched them from the melt at about 70 K/ps, with springs to keep hot anions from pairing. r²SCAN then aged each by keeping whichever of over 100 local disturbances lowered it, and r²SCAN+rVV10 relaxed it to zero stress. Plain r²SCAN then relaxed its atoms once more. Each site is a random hollow of a cell. The film only relaxes about the defect, and isn't melted or annealed with it, so an impurity that was there during growth may be bonded otherwise. The search can move the defect by a bond or more, and to another place at each charge. Our plane-wave PAW DFT code relaxed each charge at fixed volume and spin, first in r²SCAN (500 eV) from distorted starts and from the neighbouring charges' structures, and then in HSE06 (450 eV) from the best of those, at Γ. Spin–orbit coupling and zero-point motion are left out. Charged cells have Kumagai and Oba's correction, and vertical levels that of Gake et al., both in our own code, with the film's dielectric constants from perturbation theory in r²SCAN, at Γ in one to three of its cells.", "known_error": "In our tests, mostly on vacancies, H and main-group guests in oxides and nitrides, a site's thermodynamic level in HSE06 moved by 0.05 eV in VASP at the same structures (root mean square), by 0.2 in a cell four times as large, and by 0.2 with 60% more starts, which moved a mean of six sites by 0.1. Most hardly moved, and a few by 1 eV or more. Those starts moved HSE06's vertical levels by 0.4 eV, and formation energies in both HSE06 and r²SCAN by 0.2, apart from two sites in Si₃N₄. Where we compared them, HSE06's gaps of such cells lay from about 1.5 eV under measured ones (SiO₂ and AlN) to about 1 over (Nb₂O₅), so whether a level near an edge is in a real film's gap isn't settled.", "check_against_measurements": "In HSE06, eleven vertical levels in amorphous oxides were 0.9 eV from measured absorption, photoemission and detrapping energies (root mean square), which misses our bar of 0.6, though an absorption also has the attraction that these leave out. The error in a change was 1.2 eV, against 2.1 for predicting none. HSE06's thermodynamic levels in two silicate glasses failed against redox potentials in melts: under 80% of pairs were in order, and changes were worse than predicting none. A melt compensates each charge and these cells don't, and the errors follow the defect's charge, by about 1 eV for each unit.", "definitions": "A level is the Fermi level at which two relaxed charges are equal in energy, whatever barrier lies between them. A vertical level keeps the atoms of its first charge, and has no attraction between electron and hole. Each method's edges are its own highest filled and lowest empty levels of the same cell with nothing added. They can be tail states, and they and the film's own traps can lie on the miscoordinated atoms that a fast quench leaves. U is the level at which a charge gains an electron less that at which it loses one. It is given only at sites where every carrier is on or beside the defect, so its mean needn't be the difference of the mean levels. A carrier counts as spread if under about half of it lies in a sphere of 15 atoms' volume. So small a cell can't hold a shallow, hydrogen-like state. A state with no unpaired electron is spin-restricted. Each method has its own state of each charge, which is the lowest that it found, except that one with a spread carrier has to be 0.7 eV lower to count, and one with a carrier trapped elsewhere 0.5 eV. Charges that weren't tried can be lower, as the film itself can trap further carriers. A bond is any contact within 0.45 Å of the covalent radii's sum that no third atom bridges at over 80°. Formation energies have the Fermi level at the method's own valence edge, and exchange atoms with N₂ molecules. They leave out what the glass itself gained, where undoing the defect shows a gain. An atom's spin or share is that in its Voronoi cell.", "charges_tried": ["+1", "0", "−1", "−2", "−3"], "site": "1 of 6", "place_angstrom": [1.09, 6.62, 6.54], "the_host_cells_atoms_by_number_of_bonds_in_r2scan": {"O": {"2": 1, "3": 48, "4": 23}, "Zr": {"5": 1, "6": 12, "7": 23}}, "structure_before_relaxing_made_from_the_r2scan_host": {"lattice_angstrom": [[10.781, -0.243, 0.271], [-0.239, 11.402, 0.036], [0.272, 0.034, 10.858]], "positions_angstrom": {"O1": [11.08, 0.84, 10.55], "O2": [0.97, 1.37, 7.25], "O3": [10.12, 6.13, 8.56], "O4": [5.57, 4.63, 1.1], "O5": [1.54, 9.35, 1.35], "O6": [9.0, 8.12, 9.72], "O7": [5.75, 11.24, 7.45], "O8": [2.54, 5.81, 5.42], "O9": [9.94, 6.13, 0.72], "O10": [10.01, 3.56, 1.99], "O11": [0.52, 10.02, 9.43], "O12": [8.1, 4.27, 5.64], "O13": [11.04, 8.69, 3.85], "O14": [5.45, 4.95, 3.89], "O15": [10.36, 9.97, 7.36], "O16": [4.99, 7.62, 0.93], "O17": [-0.52, 7.84, 6.15], "O18": [5.62, 1.86, 1.36], "O19": [8.41, 4.07, 10.84], "O20": [6.07, 11.73, 3.92], "O21": [2.15, 5.17, 8.2], "O22": [10.06, 2.67, 4.63], "O23": [7.68, 6.67, 6.72], "O24": [0.89, 3.88, 10.21], "O25": [4.41, 1.62, 6.08], "O26": [2.54, 5.73, 0.32], "O27": [3.29, 10.88, 4.7], "O28": [9.12, -0.2, 4.6], "O29": [1.23, 0.35, 2.14], "O30": [2.76, -0.11, 10.47], "O31": [3.28, 3.02, 0.6], "O32": [5.83, 7.79, 3.59], "O33": [5.27, 1.02, 9.83], "O34": [-0.43, 5.56, 4.37], "O35": [0.93, 6.89, 2.11], "O36": [8.14, 5.87, 2.97], "O37": [4.39, 6.22, 8.71], "O38": [1.71, 8.08, 8.19], "O39": [9.53, 9.22, 1.45], "O40": [6.79, 6.54, 9.44], "O41": [3.18, 8.34, 5.77], "O42": [7.19, 1.91, 5.92], "O43": [7.02, 2.24, 8.62], "O44": [8.09, 4.61, 8.17], "O45": [1.83, 4.36, 2.76], "O46": [7.95, 9.43, 6.35], "O47": [5.34, 3.95, 9.29], "O48": [3.11, 2.7, 8.68], "O49": [8.62, 0.52, 7.54], "O50": [9.14, 12.41, 2.06], "O51": [3.34, 8.42, 10.37], "O52": [5.46, 3.86, 6.73], "O53": [7.6, 7.27, 0.99], "O54": [1.35, 13.51, 4.16], "O55": [4.26, 8.84, 8.1], "O56": [7.71, 1.47, 0.09], "O57": [8.6, 8.17, 4.15], "O58": [2.2, 3.26, 6.22], "O59": [4.01, -0.4, 2.04], "O60": [6.9, -1.09, 1.78], "O61": [2.76, 11.06, 7.49], "O62": [4.19, 2.66, 3.62], "O63": [8.66, 10.75, 9.94], "O64": [9.89, 2.33, 8.91], "O65": [3.8, 6.16, 2.57], "O66": [6.35, 9.64, 9.93], "O67": [5.17, 6.74, 6.21], "O68": [7.3, 2.79, 3.3], "O69": [0.91, -0.24, 4.74], "O70": [3.38, 8.62, 3.16], "O71": [10.54, 3.9, 6.92], "O72": [5.75, 9.67, 5.21], "Zr73": [6.19, 6.28, 2.16], "Zr74": [4.95, 2.17, 7.93], "Zr75": [7.76, 9.18, 0.33], "Zr76": [7.16, 0.15, 9.12], "Zr77": [3.02, 6.83, 7.28], "Zr78": [8.75, 6.02, 10.06], "Zr79": [9.77, 7.43, 2.54], "Zr80": [0.27, 10.77, 0.55], "Zr81": [10.62, 0.96, 3.77], "Zr82": [2.57, 9.82, 9.11], "Zr83": [2.13, -1.22, 3.24], "Zr84": [5.73, 3.05, 4.8], "Zr85": [5.13, 9.99, 3.16], "Zr86": [10.4, 0.12, 8.64], "Zr87": [6.22, 5.5, 7.68], "Zr88": [3.86, 4.08, 2.33], "Zr89": [1.07, 3.33, 8.03], "Zr90": [9.64, 2.4, 0.26], "Zr91": [5.27, 7.92, 9.79], "Zr92": [7.38, -0.11, 5.74], "Zr93": [3.96, 6.89, 4.46], "Zr94": [7.01, 7.96, 5.35], "Zr95": [8.51, 2.8, 7.26], "Zr96": [2.76, 7.63, 1.37], "Zr97": [10.51, 8.19, 8.39], "Zr98": [3.4, 4.5, 9.7], "Zr99": [1.14, 4.1, 4.72], "Zr100": [0.68, 5.1, 1.08], "Zr101": [4.07, 1.07, 11.47], "Zr102": [4.12, 10.05, 6.43], "Zr103": [8.82, 4.11, 3.72], "Zr104": [6.63, 3.13, 10.69], "Zr105": [2.4, 1.22, 5.74], "Zr106": [7.3, 1.0, 2.21], "Zr107": [9.49, 5.68, 6.56], "Zr108": [9.9, 9.42, 5.4], "N109": [1.09, 6.62, 6.54]}}, "gap_in_hse06_ev": 5.28, "gap_in_r2scan_ev": 4.11, "levels": [{"charges": "+1/0", "above_valence_edge_in_hse06_ev": 2.69, "below_conduction_edge_in_hse06_ev": 2.59, "above_valence_edge_in_r2scan_ev": 1.73}, {"charges": "0/−1", "above_valence_edge_in_hse06_ev": 2.62, "below_conduction_edge_in_hse06_ev": 2.66, "above_valence_edge_in_r2scan_ev": 1.8}, {"charges": "−1/−2", "above_valence_edge_in_hse06_ev": 3.79, "below_conduction_edge_in_hse06_ev": 1.49, "above_valence_edge_in_r2scan_ev": 2.8}, {"charges": "−2/−3", "above_valence_edge_in_hse06_ev": 2.64, "below_conduction_edge_in_hse06_ev": 2.64, "above_valence_edge_in_r2scan_ev": 1.86}, {"charges": "+1/−1", "above_valence_edge_in_hse06_ev": 2.65, "below_conduction_edge_in_hse06_ev": 2.63, "above_valence_edge_in_r2scan_ev": 1.77}, {"charges": "−1/−3", "above_valence_edge_in_hse06_ev": 3.22, "below_conduction_edge_in_hse06_ev": 2.06, "above_valence_edge_in_r2scan_ev": 2.33}], "vertical_levels": [{"from_charge": "0", "to_charge": "+1", "above_valence_edge_in_hse06_ev": 0.34, "below_conduction_edge_in_hse06_ev": 4.94}, {"from_charge": "0", "to_charge": "−1", "above_valence_edge_in_hse06_ev": 4.12, "below_conduction_edge_in_hse06_ev": 1.16}, {"from_charge": "−1", "to_charge": "0", "above_valence_edge_in_hse06_ev": 1.17, "below_conduction_edge_in_hse06_ev": 4.11}, {"from_charge": "−2", "to_charge": "−3", "above_valence_edge_in_hse06_ev": 3.85, "below_conduction_edge_in_hse06_ev": 1.43}, {"from_charge": "−3", "to_charge": "−2", "above_valence_edge_in_hse06_ev": 1.46, "below_conduction_edge_in_hse06_ev": 3.82}], "u_by_charge_in_hse06_ev": {"0": -0.06, "−1": 1.17, "−2": -1.15}, "states_in_hse06": [{"charge": "+1", "unpaired_electrons": 0, "carriers": "on or beside the defect", "lowest_of_the_charges_tried_at_fermi_levels": "below 2.65 eV", "formation_energy_in_hse06_ev": 1.02, "formation_energy_in_r2scan_ev": 1.85, "correction_included_in_hse06_ev": 0.15, "bonds_of_the_added_N": "O at 1.42, O at 1.42, Zr at 2.27 Å", "new_bonds_between_anions": ["O8–N109 at 1.42 Å", "O58–N109 at 1.42 Å"], "other_minima": [{"uncorrected_energy_over_this_in_hse06_ev": 0.66, "unpaired_electrons": 2}], "unpaired_electrons_tried_in_either_method": [0, 2], "starts": {"HSE06": 2, "r²SCAN": 25}, "largest_force_ev_per_angstrom": 0.024, "relaxed_positions_of_atoms_that_moved_over_0.15_angstrom": {"O2": [1.09, 1.52, 7.32], "O8": [2.7, 5.46, 4.74], "O10": [9.87, 3.66, 1.92], "O21": [2.08, 5.29, 8.52], "O22": [10.02, 2.72, 4.44], "O25": [4.22, 1.75, 6.13], "O27": [3.26, 10.78, 4.83], "O41": [3.12, 8.12, 5.84], "O45": [1.67, 4.18, 2.64], "O54": [1.3, 13.53, 4.55], "O58": [2.28, 4.01, 6.34], "Zr77": [2.97, 6.87, 7.54], "Zr89": [1.02, 3.46, 8.13], "Zr93": [4.13, 6.93, 4.46], "Zr99": [0.98, 4.14, 4.63], "Zr102": [4.15, 9.86, 6.47], "Zr105": [2.41, 0.92, 5.83], "N109": [2.13, 5.39, 6.04]}}, {"charge": "0", "unpaired_electrons": 1, "carriers": "on or beside the defect", "formation_energy_in_hse06_ev": 3.7, "formation_energy_in_r2scan_ev": 3.58, "bonds_of_the_added_N": "O at 1.33, Zr at 2.31, Zr at 2.32 Å", "new_bonds_between_anions": ["O8–N109 at 1.33 Å"], "atoms_with_most_spin": [{"atom": "N109", "spin": 0.63}, {"atom": "O8", "spin": 0.29, "from_the_added_atom_angstrom": 1.3, "bonds": "N at 1.33, Zr at 2.13, Zr at 2.30, Zr at 2.76 Å"}], "other_minima": [{"uncorrected_energy_over_this_in_hse06_ev": 0.1, "unpaired_electrons": 1}], "unpaired_electrons_tried_in_either_method": [1, 3], "starts": {"HSE06": 2, "r²SCAN": 27}, "largest_force_ev_per_angstrom": 0.04, "relaxed_positions_of_atoms_that_moved_over_0.15_angstrom": {"O8": [3.15, 5.02, 4.83], "O14": [5.73, 5.07, 3.91], "O45": [1.72, 4.28, 2.65], "O62": [4.31, 2.79, 3.58], "Zr77": [3.07, 6.95, 7.38], "Zr84": [5.81, 3.18, 4.78], "N109": [2.32, 5.8, 5.52]}}, {"charge": "−1", "unpaired_electrons": 0, "carriers": "on or beside the defect", "lowest_of_the_charges_tried_at_fermi_levels": "above 2.65 eV and below 3.22 eV", "formation_energy_in_hse06_ev": 6.33, "formation_energy_in_r2scan_ev": 5.39, "correction_included_in_hse06_ev": 0.0, "bonds_of_the_added_N": "O at 1.47, Zr at 2.09, Zr at 2.24, Zr at 2.25 Å", "new_bonds_between_anions": ["O8–N109 at 1.47 Å"], "unpaired_electrons_tried_in_either_method": [0, 2], "starts": {"HSE06": 1, "r²SCAN": 26}, "largest_force_ev_per_angstrom": 0.02, "relaxed_positions_of_atoms_that_moved_over_0.15_angstrom": {"O8": [3.3, 4.86, 4.85], "O14": [5.73, 5.05, 3.86], "O45": [1.74, 4.31, 2.65], "O58": [2.05, 3.21, 6.27], "O62": [4.37, 2.72, 3.56], "Zr84": [5.81, 3.18, 4.79], "N109": [2.39, 5.87, 5.41]}}, {"charge": "−2", "unpaired_electrons": 1, "carriers": "on or beside the defect", "formation_energy_in_hse06_ev": 10.12, "formation_energy_in_r2scan_ev": 8.18, "correction_included_in_hse06_ev": 0.1, "bonds_of_the_added_N": "Zr at 2.17, Zr at 2.24, Zr at 2.26 Å", "atoms_with_most_spin": [{"atom": "N109", "spin": 0.87}], "unpaired_electrons_tried_in_either_method": [1], "starts": {"HSE06": 1, "r²SCAN": 24}, "largest_force_ev_per_angstrom": 0.032, "relaxed_positions_of_atoms_that_moved_over_0.15_angstrom": {"O8": [4.95, 6.62, 6.16], "O12": [8.24, 4.01, 5.62], "O23": [7.63, 6.25, 6.2], "O40": [6.82, 6.28, 9.76], "O51": [3.48, 8.48, 10.35], "O53": [7.71, 7.48, 1.32], "O55": [4.1, 8.82, 8.05], "O67": [6.43, 7.75, 7.78], "Zr79": [9.62, 7.44, 2.55], "Zr87": [6.29, 5.66, 7.75], "Zr91": [5.4, 7.94, 9.6], "Zr94": [6.9, 7.95, 5.61], "N109": [2.37, 5.78, 5.43]}}, {"charge": "−3", "unpaired_electrons": 0, "lowest_of_the_charges_tried_at_fermi_levels": "above 3.22 eV", "formation_energy_in_hse06_ev": 12.76, "formation_energy_in_r2scan_ev": 10.04, "correction_included_in_hse06_ev": 0.4, "bonds_of_the_added_N": "Zr at 2.01, Zr at 2.13, Zr at 2.15 Å", "unpaired_electrons_tried_in_either_method": [0], "starts": {"HSE06": 1, "r²SCAN": 11}, "largest_force_ev_per_angstrom": 0.008, "relaxed_positions_of_atoms_that_moved_over_0.15_angstrom": {"O8": [4.98, 6.66, 6.13], "O12": [8.24, 4.02, 5.62], "O23": [7.64, 6.27, 6.2], "O40": [6.81, 6.29, 9.74], "O53": [7.72, 7.46, 1.3], "O67": [6.43, 7.76, 7.78], "Zr79": [9.61, 7.45, 2.55], "Zr87": [6.28, 5.68, 7.74], "Zr91": [5.38, 7.95, 9.58], "Zr94": [6.87, 7.96, 5.59], "N109": [2.41, 5.82, 5.39]}}]}